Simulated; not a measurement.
{"formula": "Ti4Ta2Ga3C3", "space_group": "C2/c", "property": "relaxed structure and formation energy", "method": {"name": "r²SCAN", "program": "dft", "known_error": "On alloys and other crystals with few anions or none in our tests, it missed measured formation enthalpies by 0.05 eV per atom and volumes by 1.5% on average. Its competing phases and elements may have used any of our builds. Put on one zero, their energies agreed within 0.13 meV per atom in nine of ten, but about one magnetic run in fifty ended in another state."}, "notes": ["A learned potential took the relaxation's first steps, and DFT finished it. No distortion of lower symmetry was looked for, except any that an order of spins or orbitals brings, so the crystal may be unstable against one.", "The values with spin–orbit coupling rest on a further run, with no atom moved. All the others leave it out.", "The hull is built from a list of measured and predicted phases of these elements, in the same method. Most of those were relaxed by a learned potential and then loosely by DFT, which in a few left the potential's cell as it was.", "In our tests the cohesive energies of 22 transition metals missed by 0.4 eV per atom on average, and a compound carries its elements' errors in proportion.", "The states at the Fermi level are averaged over about 0.1 eV.", "A label such as Ti1 counts that element's sites, in the structure's order.", "The formation energy is relative to ω-Ti (lower in r²SCAN than its usual form), bcc Ta, α-Ga and graphite.", "Our list of phases has no other structure of this formula, so none was compared."], "values": {"formation_energy_eV_per_atom": -0.799, "energy_above_hull_meV_per_atom": 0, "cohesive_energy_eV_per_atom": 6.3, "band_gap_eV": 0.0, "states_at_fermi_level_per_eV_per_atom": 0.35, "unenhanced_sommerfeld_coefficient_mJ_per_K2_per_mol_of_atoms": 0.83, "density_g_per_cm3": 8.04, "volume_Å3_per_atom": 13.75, "magnetic_order": "none", "formation_energy_with_spin_orbit_eV_per_atom": -0.798, "band_gap_with_spin_orbit_eV": 0.0, "states_at_fermi_level_with_spin_orbit_per_eV_per_atom": 0.36, "dimensions_of_bonding": 3, "is_polar": false, "nearest_neighbours_Å": {"Ti–C": 2.11, "Ta–C": 2.13, "Ti–Ga": 2.79}, "neighbours": {"Ti1 and Ti2": "3 C at 2.11 to 2.13 Å, 3 Ga at 2.79 to 2.80 Å, 5 Ti at 2.93 to 3.11 Å and 4 Ta at 2.95 to 3.11 Å", "Ta": "3 C (1 at 2.13 and 2 at 2.15 Å), 3 Ga at 2.82 Å, 8 Ti at 2.95 to 3.11 Å and 1 Ta at 2.98 Å", "Ga1 and Ga2": "4 Ti at 2.79 to 2.80 Å, 2 Ta at 2.82 Å and 6 Ga at 3.05 to 3.15 Å [anticuboctahedron]", "C1": "2 Ta at 2.13 Å and 4 Ti at 2.13 Å [CTa₂Ti₄ octahedron, angles 87 to 93°]", "C2": "4 Ti (1 at 2.11, 1 at 2.12 and 2 at 2.13 Å) and 2 Ta at 2.15 Å [CTi₄Ta₂ octahedron, angles 87 to 93°]"}, "lowest_mixture_of_other_formulas": [{"formula": "Ti3TaGa2C2", "space_group": "Pmc2_1", "share_of_atoms": 0.667, "formation_energy_eV_per_atom": -0.816, "structure_is_from": "our own calculations"}, {"formula": "TiTaGaC", "space_group": "P6_3mc", "share_of_atoms": 0.333, "formation_energy_eV_per_atom": -0.765, "structure_is_from": "OQMD"}], "energy_above_that_mixture_meV_per_atom": 0}, "structure": {"cell": {"a": 9.254, "b": 5.343, "c": 13.699, "beta": 103}, "sites": [["Ti", "8f", 0.1123, 0.0809, 0.0873], ["Ti", "8f", 0.2199, 0.0845, 0.4126], ["Ta", "8f", 0.055, 0.4157, 0.9112], ["Ga", "4e", 0, 0.9243, 0.25], ["Ga", "8f", 0.1702, 0.413, 0.2495], ["C", "4c", 0.25, 0.25, 0], ["C", "8f", 0.0835, 0.2493, 0.5]], "relaxed_in": "r²SCAN", "before_relaxation": {"source": "a calculated one from the Open Quantum Materials Database", "space_group": "C2/c", "cell": {"a": 9.28, "b": 5.36, "c": 13.785, "beta": 102.99}, "sites": [["Ti", "8f", 0.1124, 0.0808, 0.0872], ["Ti", "8f", 0.2198, 0.0846, 0.4128], ["Ta", "8f", 0.0551, 0.4155, 0.9117], ["Ga", "4e", 0, 0.9225, 0.25], ["Ga", "8f", 0.1696, 0.4115, 0.2495], ["C", "4c", 0.25, 0.25, 0], ["C", "8f", 0.0834, 0.2497, 0.5]]}}, "notes_on_the_results": {"notes": ["Through its 3 C, each Ti shares edges with 2 Ti and 1 Ta, and corners with 5 Ti (Ti–C–Ti 93 to 180°) and 4 Ta. Through its 3 C, Ta shares edges with 2 Ti and 1 Ta, and corners with 8 Ti and 1 Ta (Ta–C–Ta 180°). That count leaves out Ga.", "The relaxed crystal is itself among the listed phases, one from OQMD.", "No lower state came from starting with parallel or opposed spins."]}, "run_times": {"relaxation_and_ground_state": ["The learned potential PET-MAD, first guess at the structure, which DFT may not use (24 atoms): 15 s on 4 vCPUs (Intel Xeon).", "r²SCAN single point, 13 runs: from 9 s (24 atoms, 36 k-points, spin-polarised) to 30 s (48 atoms, 48 k-points, spin-polarised, light settings) on 16 vCPUs, summing to 3.6 min.", "r²SCAN relaxation (24 atoms, 120 k-points, 5 steps): 14 s on 16 vCPUs (AMD EPYC).", "r²SCAN single point with band energies (24 atoms, 144 k-points, bands at 215 k-points): 39 s on 16 vCPUs (AMD EPYC).", "r²SCAN single point with density of states (24 atoms, 64 k-points, 512-point k-mesh for the density of states): 32 s on 16 vCPUs (AMD EPYC).", "r²SCAN+SOC single point with density of states (24 atoms, 64 k-points, 512-point k-mesh for the density of states): 78 s on 16 vCPUs (AMD EPYC).", "Together these used 1.7 vCPU-hours."]}}